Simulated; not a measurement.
{"step": "cyclo[C(CHCH2)CHCHCHCH]* + O* → cyclo[C(CHCH)CHCHCHCH]* + OH*", "face": "Ru(10-11)", "about": "Part of a network of reactions for the thermal atomic layer deposition of Ru on itself. The slab was cut from the crystal at rev-vdW-DF2's lattice (a = 2.711, c = 4.276 Å), and is 6.5 Å thick, with its lowest 50% of atoms held. In rev-vdW-DF2 its surface energy is 10% above that of the lowest face that was tried, (0001). In rev-vdW-DF2's tests of this slab with Cl, CO and an adatom, a finer k-mesh than the energies' moved an energy of adsorption by up to 0.02 eV (1.0%), a wider cell (where the site was the same) by 0.008 eV (0.4%), and more held layers by 0.09 eV (4.8%), where the percentages are of those energies' mean size.", "method": "Plane-wave PAW DFT in our DFT code. rev-vdW-DF2 made the structures and vibrations, from starts that learned potentials proposed, and r²SCAN+rVV10, optB88-vdW and RPBE are single points on those structures. optB88-vdW is close kin to rev-vdW-DF2, so their agreement shows little, and RPBE has no dispersion, so it binds large fragments too weakly. A star marks what is adsorbed. Each fragment is alone in its cell on a clean face, where a film that grows is crowded and rough. Energies are electronic, with no zero-point energy unless they say so. The slab is Ru56, with its lowest 28 atoms held, in a cell of 0.93 nm² by 22.5 Å, with a dipole correction. Its k-mesh is 2×2 shifted for structures and 3×3 for energies, which are extrapolated from a Gaussian smearing of 0.2 eV. Each energy had a search for lower electronic states. rev-vdW-DF2's also tested for a magnet, and the other methods have spin only where it found one. Wavenumbers are with the slab held still, so by the reduced mass the stretch of a bond to one of its atoms is too low, by up to about half where that atom is much the lighter. Reactants and products are each at their lowest found, and apart, from runs that aren't among those timed here. Atoms count as bonded within 1.22 times the sum of their covalent radii plus 0.1 Å, and hollows of different stacking aren't told apart.", "search": "The learned potential PET-MAD began 18 scans and 40 guesses with the bonds half made, and refined the lowest, which it also tried at 24 other places. Another learned potential climbed from 32 copies of the lowest tops. DFT tried 3 of the lowest paths, and a lower one may exist. Moves between sites and conformers are taken to be faster than the step. One calculator jumped between all these structures, which is the likely cause of any warning on its trajectory's energy.", "known_errors": ["Against 15 barriers of small molecules on Ru, Rh, Ir and NiAl, derived from measurements (three are those of functionals that match molecular beams, one of them RPBE), the mean absolute error was 0.41 eV (46% of the mean size) in rev-vdW-DF2, 0.50 (55%) in r²SCAN+rVV10, 0.35 (39%) in optB88-vdW and 0.16 (18%) in RPBE. On average rev-vdW-DF2 put the 7 from the gas 0.56 eV (77%) too low, the 5 splittings on the surface 0.29 eV (31%) too low and the 3 recombinations 0.28 eV (22%) too high. In rev-vdW-DF2, 29 differences between them of over 0.2 eV (0.87 on average) were 58% off, and 86% had the right sign. So rev-vdW-DF2 missed our pass mark (0.2 eV and 25%, with differences under 50% off and 85% right in sign). RPBE met it. Trends between faces are barely tested. No measured case had a halogen, a precursor or a large ligand, or was on Mo or a silicide.", "A random 162 steps were searched again on PET-MAD alone, about three times as hard and from another seed. In rev-vdW-DF2 its top was over 0.1 eV lower (about 14% of a typical barrier) in 24, and that much higher in 11. Only 10 of the lower ones were converged saddles that lead to the products, and those were at most 0.5 eV lower.", "As a test of the program alone, VASP made r²SCAN+rVV10 single points on the same structures for 1099 steps of smaller fragments without spin. Its barriers differed from our DFT code's by a mean 0.004 eV (0.6% of their mean size), and by at most 0.03."], "outcome": "The top is a saddle that was converged on DFT's forces, with a negative curvature along its mode. DFT relaxations from its two sides gave the structures before and after it. Those could stop at 0.05 eV/Å, so either may be a shelf and no true minimum.", "top_above_the_reactants_eV": {"rev-vdW-DF2": 1.3, "r²SCAN+rVV10": 1.31, "optB88-vdW": 1.43, "RPBE": 1.43, "range": "0.13 eV, 10% of their mean size (0.13 eV without RPBE)"}, "reaction_energy_eV": {"rev-vdW-DF2": 0.31, "r²SCAN+rVV10": 0.24, "optB88-vdW": 0.37, "RPBE": 0.38, "range": "0.14 eV, 43% of their mean size (0.13 eV without RPBE)", "signs": "agree"}, "rates": {"about": "By transition-state theory, at kT/h over the highest in free energy of the top and the two sides, with no tunnelling, diffusion or count of equivalent paths. Where two fragments meet, a constant is per site, and is to be multiplied by both coverages. The adsorbate's atoms vibrate harmonically on a rigid slab, with imaginary modes and those under 50 cm⁻¹ raised to that, which understates the entropy of what is loosely bound.", "°C": [200, 300, 400], "forward": {"rev-vdW-DF2_zero_point_change_to_the_top_eV": -0.14, "rev-vdW-DF2_prefactor_over_the_top_at_300_°C_per_s": "5.8e+12", "log10_rate_constant_per_s": {"rev-vdW-DF2": [0.3, 2.5, 4.1], "r²SCAN+rVV10": [0.2, 2.5, 4.1], "optB88-vdW": [-1.1, 1.4, 3.1], "RPBE": [-1.1, 1.4, 3.1], "range": [1.4, 1.1, 1.0], "range_without_RPBE": [1.4, 1.1, 1.0]}}, "backward": {"rev-vdW-DF2_zero_point_change_to_the_top_eV": -0.12, "rev-vdW-DF2_prefactor_over_the_top_at_300_°C_per_s": "3.5e+12", "log10_rate_constant_per_s": {"rev-vdW-DF2": [3.3, 4.9, 6.1], "r²SCAN+rVV10": [2.4, 4.2, 5.4], "optB88-vdW": [2.6, 4.3, 5.5], "RPBE": [2.6, 4.3, 5.6], "range": [0.9, 0.7, 0.7], "range_without_RPBE": [0.9, 0.7, 0.7]}}}, "in_rev-vdW-DF2": {"apart": {"cyclo[C(CHCH2)CHCHCHCH]*": "C to 2 Ru; C to 1 Ru (×5)", "O*": "O to 3 Ru", "cyclo[C(CHCH)CHCHCHCH]*": "C to 3 Ru; C to 1 Ru (×6)", "OH*": "O to 3 Ru"}, "along_the_path": {"before": {"eV_against_the_top_on_the_structures_mesh": -1.2, "parting_C1–H3_Å": 1.1, "forming_H3–O15_Å": 2.54, "bonded": "C to 1 Ru (×6); C to 2 Ru; O to 3 Ru"}, "top": {"eV_against_the_top_on_the_structures_mesh": 0.0, "parting_C1–H3_Å": 1.49, "forming_H3–O15_Å": 1.25, "bonded": "C to 2 Ru (×5); H to 1 Ru; C to 1 Ru (×2); O to 3 Ru"}, "after": {"eV_against_the_top_on_the_structures_mesh": -0.77, "parting_C1–H3_Å": 2.63, "forming_H3–O15_Å": 0.98, "bonded": "C to 2 Ru (×5); C to 1 Ru (×2); O to 2 Ru"}}, "at_the_top": {"bonds_to_the_slab_Å": {"C1–Ru(s)": [2.15, 2.2], "H3–Ru(s)": [1.95], "C4–Ru(s)": [2.41, 2.51], "C6–Ru(s)": [2.21, 2.51], "C7–Ru(s)": [2.13], "C9–Ru(s)": [2.21], "C11–Ru(s)": [2.36, 2.36], "C13–Ru(s)": [2.3, 2.38], "O15–Ru(s)": [2.07, 2.1, 2.24]}, "own_bonds_Å": {"C1–C4": 1.46, "C4–C6": 1.45, "C6–C7": 1.48, "C7–C9": 1.48, "C9–C11": 1.47, "C6–C13": 1.49, "C11–C13": 1.49, "H3–O15": 1.25}, "bader_charge_e": -1.55, "bader_charges_e": {"C1": -0.42, "C4": -0.1, "C6": -0.13, "C7": -0.14, "C9": -0.14, "C11": -0.17, "C13": -0.18, "O15": -0.95}, "work_function_eV": {"clean": 5.2, "with_it": 4.22}, "d_band_centre_of_the_bonded_atoms_when_clean_eV": -1.38, "largest_move_of_a_slab_atom_Å": 0.09, "wavenumbers_cm-1": "1547i 115 127 176 244 280 284 317 376 393 405 465 474 501 556 576 637 680 724 776 785 801 832 884 893 913 939 1006 1018 1048 1112 1170 1175 1211 1242 1272 1303 1341 1365 2969 3012 3024 3039 3056 3081", "structure_Å": "C1 0.00 0.00 1.64; H2 -0.20 0.85 2.30; H3 1.49 0.05 1.70; C4 -0.69 -1.24 1.97; H5 -1.51 -1.18 2.70; C6 -0.11 -2.56 1.79; C7 1.33 -2.90 1.77; H8 2.03 -2.28 2.33; C9 1.42 -4.38 1.82; H10 2.20 -4.87 2.42; C11 0.06 -4.94 1.82; H12 -0.13 -5.87 2.36; C13 -0.91 -3.81 1.87; H14 -1.77 -3.87 2.54; O15 2.70 0.19 1.43; Ru(s) 1.18 0.23 -0.21; Ru(s) -1.47 0.23 0.09; Ru(s) -1.50 -2.49 0.08; Ru(s) 1.23 -2.52 -0.32; Ru(s) 1.23 -5.20 -0.22; Ru(s) -1.48 -5.23 0.05; Ru(s) 3.44 1.57 0.04; Ru(s) 3.50 -1.11 0.02"}}, "run_times": ["a search for a fragment's poses with the learned potential PET-MAD (70 atoms): 442 s on 16 vCPUs (AMD EPYC).", "a search for a step's saddles with the learned potential PET-MAD (71 atoms): 976 s on 16 vCPUs (Intel Xeon).", "rev-vdW-DF2 search for a saddle and its ends in our DFT code, with the learned potential PET-MAD choosing the steps (71 atoms): 466 s on 16 vCPUs (AMD EPYC).", "rev-vdW-DF2 relaxation of a slab in our DFT code (56 atoms): 27 s on 16 vCPUs (AMD EPYC).", "rev-vdW-DF2 single point on a slab in our DFT code, with a search for lower electronic states, 3 runs (56 to 71 atoms): 19 to 310 s each on 16 vCPUs (AMD EPYC).", "r²SCAN+rVV10 single point on a slab in our DFT code, with a search for lower electronic states, 2 runs (56 to 71 atoms): 128 to 134 s each on 16 vCPUs (AMD EPYC).", "optB88-vdW single point on a slab in our DFT code, with a search for lower electronic states, 2 runs (56 to 71 atoms): 45 to 73 s each on 16 vCPUs (AMD EPYC, Intel Xeon).", "RPBE single point on a slab in our DFT code, with a search for lower electronic states, 2 runs (56 to 71 atoms): 40 to 65 s each on 16 vCPUs (AMD EPYC, Intel Xeon).", "searches for saddles and their ends with a learned potential, and not DFT (71 atoms): 13 s on one shared H100.", "rev-vdW-DF2 force constants of an adsorbate by finite differences in our DFT code, 3 runs (71 atoms): 326 to 566 s each on 16 vCPUs (AMD EPYC, Intel Xeon)."]}